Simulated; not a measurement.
{"series": "dissociative adsorption, as the crystal changes (reaction: Al(CH₃)₃(g) → Al(CH₃)₂* + CH₃*; face: (10-10); cover of the other sites: none; site: two top atoms that face each other across a trough)", "what_changes": "the crystal", "about": "These values are gathered from the members' own records, and the series may have further members that aren't given here. A pair of members is compared in the methods that have both. The methods disagree on it if two put it in opposite orders, each by more than any stated margin, and it's otherwise too close to tell if one is within that margin. Signs are counted likewise. A percentage is null where the mean size is within the margin. Agreement between methods doesn't show that they're right.", "quantities": [{"quantity": "the barrier from the lowest earlier minimum on the surface to the saddle, in eV", "methods_and_checks": ["Plane-wave PAW DFT on slabs in the DFT code, with no zero-point terms. A learned potential proposed the structures, r²SCAN+rVV10 converged them, and any other method is a single point on those. This sort of step missed our check against measurements. Against 3 measured activation energies of hydrides' and HCl's sticking on Si(001) and Ge(001), with zero-point terms added and the lowest of our mechanisms for each, r²SCAN+rVV10 was off by 0.33 eV on average (98% of their mean size), and too low in each. On the same structures the error was 0.26 eV (77%) in HSE06-D3(BJ), 0.21 eV (62%) in rev-vdW-DF2, 0.19 eV (57%) in RPBE. An apparent activation energy of sticking is only a rough measure of the saddle's energy from the gas. RPBE has no dispersion term, so can put a state that dispersion binds, as it does a large adsorbed molecule, far too high. The methods' agreement is therefore also counted without it."], "members": [{"member": "AlN, at two top atoms that face each other across a trough (bare Al and bare N)", "note": "Its own record lists a doubt. Its saddle is very loose, or another motion's.", "r²SCAN+rVV10": 0.39, "HSE06-D3(BJ)": 0.41, "rev-vdW-DF2": 0.4, "RPBE": 0.46, "ωB97M-V": 0.39}, {"member": "GaN, at two top atoms that face each other across a trough (bare Ga and bare N)", "r²SCAN+rVV10": 0.08, "HSE06-D3(BJ)": 0.08, "rev-vdW-DF2": 0.08, "RPBE": 0.0, "ωB97M-V": 0.15}, {"member": "InN, at two top atoms that face each other across a trough (bare In and bare N)", "note": "In its lowest product a fragment is also bonded to a further atom of the surface, and other members may have missed such a form.", "r²SCAN+rVV10": 0.01, "HSE06-D3(BJ)": -0.01, "rev-vdW-DF2": -0.02, "RPBE": -0.05}], "agreement": {"margin": 0.03, "all methods but RPBE": {"on_each_member's_sign": {"agree": 2, "disagree": 0, "too_close_to_tell": 1}, "on_each_pair's_order": {"agree": 3, "disagree": 0}}, "all methods": {"on_each_member's_sign": {"agree": 1, "disagree": 0, "too_close_to_tell": 2}, "on_each_pair's_order": {"agree": 3, "disagree": 0}}, "HSE06-D3(BJ) against r²SCAN+rVV10": {"on_each_member's_sign": {"agree": 2, "disagree": 0, "too_close_to_tell": 1}, "on_each_pair's_order": {"agree": 3, "disagree": 0}, "mean_difference": 0.0, "mean_absolute_difference_as_percent_of_the_mean_size": 8.3, "mean_absolute_difference_in_changes_between_members_as_percent_of_their_mean_size": 10.5}, "rev-vdW-DF2 against r²SCAN+rVV10": {"on_each_member's_sign": {"agree": 2, "disagree": 0, "too_close_to_tell": 1}, "on_each_pair's_order": {"agree": 3, "disagree": 0}, "mean_difference": -0.00667, "mean_absolute_difference_as_percent_of_the_mean_size": 8.3, "mean_absolute_difference_in_changes_between_members_as_percent_of_their_mean_size": 10.5}, "ωB97M-V against r²SCAN+rVV10": {"on_each_member's_sign": {"agree": 2, "disagree": 0}, "on_each_pair's_order": {"agree": 1, "disagree": 0}, "mean_difference": 0.035, "mean_absolute_difference_as_percent_of_the_mean_size": 14.9, "mean_absolute_difference_in_changes_between_members_as_percent_of_their_mean_size": 22.6}, "RPBE against r²SCAN+rVV10": {"on_each_member's_sign": {"agree": 1, "disagree": 0, "too_close_to_tell": 2}, "on_each_pair's_order": {"agree": 3, "disagree": 0}, "mean_difference": -0.0233, "mean_absolute_difference_as_percent_of_the_mean_size": 43.8, "mean_absolute_difference_in_changes_between_members_as_percent_of_their_mean_size": 39.5}}}, {"quantity": "the largest rise on the whole way from the reactants to the products, any desorption included, in eV", "methods_and_checks": ["Plane-wave PAW DFT on slabs in the DFT code, with no zero-point terms. A learned potential proposed the structures, r²SCAN+rVV10 converged them, and any other method is a single point on those. This sort of step missed our check against measurements. Against 3 measured activation energies of hydrides' and HCl's sticking on Si(001) and Ge(001), with zero-point terms added and the lowest of our mechanisms for each, r²SCAN+rVV10 was off by 0.33 eV on average (98% of their mean size), and too low in each. On the same structures the error was 0.26 eV (77%) in HSE06-D3(BJ), 0.21 eV (62%) in rev-vdW-DF2, 0.19 eV (57%) in RPBE. An apparent activation energy of sticking is only a rough measure of the saddle's energy from the gas. RPBE has no dispersion term, so can put a state that dispersion binds, as it does a large adsorbed molecule, far too high. The methods' agreement is therefore also counted without it."], "members": [{"member": "AlN, at two top atoms that face each other across a trough (bare Al and bare N)", "note": "Its own record lists a doubt. Its saddle is very loose, or another motion's.", "r²SCAN+rVV10": 0.39, "HSE06-D3(BJ)": 0.41, "rev-vdW-DF2": 0.4, "RPBE": 0.46, "ωB97M-V": 0.39}, {"member": "GaN, at two top atoms that face each other across a trough (bare Ga and bare N)", "r²SCAN+rVV10": 0.08, "HSE06-D3(BJ)": 0.08, "rev-vdW-DF2": 0.08, "RPBE": 0.0, "ωB97M-V": 0.15}, {"member": "InN, at two top atoms that face each other across a trough (bare In and bare N)", "note": "In its lowest product a fragment is also bonded to a further atom of the surface, and other members may have missed such a form.", "r²SCAN+rVV10": 0.01, "HSE06-D3(BJ)": 0.0, "rev-vdW-DF2": 0.0, "RPBE": 0.0}], "agreement": {"margin": 0.03, "all methods but RPBE": {"on_each_member's_sign": {"agree": 2, "disagree": 0, "too_close_to_tell": 1}, "on_each_pair's_order": {"agree": 3, "disagree": 0}}, "all methods": {"on_each_member's_sign": {"agree": 1, "disagree": 0, "too_close_to_tell": 2}, "on_each_pair's_order": {"agree": 2, "disagree": 0, "too_close_to_tell": 1}}, "HSE06-D3(BJ) against r²SCAN+rVV10": {"on_each_member's_sign": {"agree": 2, "disagree": 0, "too_close_to_tell": 1}, "on_each_pair's_order": {"agree": 3, "disagree": 0}, "mean_difference": 0.00333, "mean_absolute_difference_as_percent_of_the_mean_size": 6.2, "mean_absolute_difference_in_changes_between_members_as_percent_of_their_mean_size": 7.9}, "rev-vdW-DF2 against r²SCAN+rVV10": {"on_each_member's_sign": {"agree": 2, "disagree": 0, "too_close_to_tell": 1}, "on_each_pair's_order": {"agree": 3, "disagree": 0}, "mean_difference": 0.0, "mean_absolute_difference_as_percent_of_the_mean_size": 4.2, "mean_absolute_difference_in_changes_between_members_as_percent_of_their_mean_size": 5.3}, "ωB97M-V against r²SCAN+rVV10": {"on_each_member's_sign": {"agree": 2, "disagree": 0}, "on_each_pair's_order": {"agree": 1, "disagree": 0}, "mean_difference": 0.035, "mean_absolute_difference_as_percent_of_the_mean_size": 14.9, "mean_absolute_difference_in_changes_between_members_as_percent_of_their_mean_size": 22.6}, "RPBE against r²SCAN+rVV10": {"on_each_member's_sign": {"agree": 1, "disagree": 0, "too_close_to_tell": 2}, "on_each_pair's_order": {"agree": 2, "disagree": 0, "too_close_to_tell": 1}, "mean_difference": -0.00667, "mean_absolute_difference_as_percent_of_the_mean_size": 33.3, "mean_absolute_difference_in_changes_between_members_as_percent_of_their_mean_size": 39.5}}}, {"quantity": "the saddle's energy from the gas, in eV", "methods_and_checks": ["Plane-wave PAW DFT on slabs in the DFT code, with no zero-point terms. A learned potential proposed the structures, r²SCAN+rVV10 converged them, and any other method is a single point on those. This sort of step missed our check against measurements. Against 3 measured activation energies of hydrides' and HCl's sticking on Si(001) and Ge(001), with zero-point terms added and the lowest of our mechanisms for each, r²SCAN+rVV10 was off by 0.33 eV on average (98% of their mean size), and too low in each. On the same structures the error was 0.26 eV (77%) in HSE06-D3(BJ), 0.21 eV (62%) in rev-vdW-DF2, 0.19 eV (57%) in RPBE. An apparent activation energy of sticking is only a rough measure of the saddle's energy from the gas. RPBE has no dispersion term, so can put a state that dispersion binds, as it does a large adsorbed molecule, far too high. The methods' agreement is therefore also counted without it."], "members": [{"member": "AlN, at two top atoms that face each other across a trough (bare Al and bare N)", "note": "Its own record lists a doubt. Its saddle is very loose, or another motion's.", "r²SCAN+rVV10": -2.63, "HSE06-D3(BJ)": -2.84, "rev-vdW-DF2": -2.31, "RPBE": -1.23, "ωB97M-V": -2.67}, {"member": "GaN, at two top atoms that face each other across a trough (bare Ga and bare N)", "r²SCAN+rVV10": -2.05, "HSE06-D3(BJ)": -2.2, "rev-vdW-DF2": -1.72, "RPBE": -0.62, "ωB97M-V": -2.08}, {"member": "InN, at two top atoms that face each other across a trough (bare In and bare N)", "note": "In its lowest product a fragment is also bonded to a further atom of the surface, and other members may have missed such a form.", "r²SCAN+rVV10": -2.53, "HSE06-D3(BJ)": -2.67, "rev-vdW-DF2": -2.16, "RPBE": -1.13}], "agreement": {"margin": 0.03, "all methods but RPBE": {"on_each_member's_sign": {"agree": 3, "disagree": 0}, "on_each_pair's_order": {"agree": 3, "disagree": 0}}, "all methods": {"on_each_member's_sign": {"agree": 3, "disagree": 0}, "on_each_pair's_order": {"agree": 3, "disagree": 0}}, "HSE06-D3(BJ) against r²SCAN+rVV10": {"on_each_member's_sign": {"agree": 3, "disagree": 0}, "on_each_pair's_order": {"agree": 3, "disagree": 0}, "mean_difference": -0.167, "mean_absolute_difference_as_percent_of_the_mean_size": 6.9, "mean_absolute_difference_in_changes_between_members_as_percent_of_their_mean_size": 12.1}, "rev-vdW-DF2 against r²SCAN+rVV10": {"on_each_member's_sign": {"agree": 3, "disagree": 0}, "on_each_pair's_order": {"agree": 3, "disagree": 0}, "mean_difference": 0.34, "mean_absolute_difference_as_percent_of_the_mean_size": 14.1, "mean_absolute_difference_in_changes_between_members_as_percent_of_their_mean_size": 8.6}, "ωB97M-V against r²SCAN+rVV10": {"on_each_member's_sign": {"agree": 2, "disagree": 0}, "on_each_pair's_order": {"agree": 1, "disagree": 0}, "mean_difference": -0.035, "mean_absolute_difference_as_percent_of_the_mean_size": 1.5, "mean_absolute_difference_in_changes_between_members_as_percent_of_their_mean_size": 1.7}, "RPBE against r²SCAN+rVV10": {"on_each_member's_sign": {"agree": 3, "disagree": 0}, "on_each_pair's_order": {"agree": 3, "disagree": 0}, "mean_difference": 1.41, "mean_absolute_difference_as_percent_of_the_mean_size": 58.7, "mean_absolute_difference_in_changes_between_members_as_percent_of_their_mean_size": 5.2}}}, {"quantity": "the adsorption energy, in eV", "methods_and_checks": ["Plane-wave PAW DFT on slabs in the DFT code, with no zero-point terms. A learned potential proposed the structures, r²SCAN+rVV10 converged them, and any other method is a single point on those. This sort of step missed our check against measurements. Against 3 measured activation energies of hydrides' and HCl's sticking on Si(001) and Ge(001), with zero-point terms added and the lowest of our mechanisms for each, r²SCAN+rVV10 was off by 0.33 eV on average (98% of their mean size), and too low in each. On the same structures the error was 0.26 eV (77%) in HSE06-D3(BJ), 0.21 eV (62%) in rev-vdW-DF2, 0.19 eV (57%) in RPBE. An apparent activation energy of sticking is only a rough measure of the saddle's energy from the gas. RPBE has no dispersion term, so can put a state that dispersion binds, as it does a large adsorbed molecule, far too high. The methods' agreement is therefore also counted without it."], "members": [{"member": "AlN, at two top atoms that face each other across a trough (bare Al and bare N)", "note": "Its own record lists a doubt.", "r²SCAN+rVV10": -3.02, "HSE06-D3(BJ)": -3.25, "rev-vdW-DF2": -2.71, "RPBE": -1.69, "ωB97M-V": -3.06}, {"member": "GaN, at two top atoms that face each other across a trough (bare Ga and bare N)", "r²SCAN+rVV10": -2.13, "HSE06-D3(BJ)": -2.29, "rev-vdW-DF2": -1.8, "RPBE": -0.62, "ωB97M-V": -2.23}, {"member": "InN, at two top atoms that face each other across a trough (bare In and bare N)", "note": "In its lowest product a fragment is also bonded to a further atom of the surface, and other members may have missed such a form.", "r²SCAN+rVV10": -2.54, "HSE06-D3(BJ)": -2.66, "rev-vdW-DF2": -2.14, "RPBE": -1.07}], "agreement": {"margin": 0.03, "all methods but RPBE": {"on_each_member's_sign": {"agree": 3, "disagree": 0}, "on_each_pair's_order": {"agree": 3, "disagree": 0}}, "all methods": {"on_each_member's_sign": {"agree": 3, "disagree": 0}, "on_each_pair's_order": {"agree": 3, "disagree": 0}}, "HSE06-D3(BJ) against r²SCAN+rVV10": {"on_each_member's_sign": {"agree": 3, "disagree": 0}, "on_each_pair's_order": {"agree": 3, "disagree": 0}, "mean_difference": -0.17, "mean_absolute_difference_as_percent_of_the_mean_size": 6.6, "mean_absolute_difference_in_changes_between_members_as_percent_of_their_mean_size": 12.4}, "rev-vdW-DF2 against r²SCAN+rVV10": {"on_each_member's_sign": {"agree": 3, "disagree": 0}, "on_each_pair's_order": {"agree": 3, "disagree": 0}, "mean_difference": 0.347, "mean_absolute_difference_as_percent_of_the_mean_size": 13.5, "mean_absolute_difference_in_changes_between_members_as_percent_of_their_mean_size": 10.1}, "ωB97M-V against r²SCAN+rVV10": {"on_each_member's_sign": {"agree": 2, "disagree": 0}, "on_each_pair's_order": {"agree": 1, "disagree": 0}, "mean_difference": -0.07, "mean_absolute_difference_as_percent_of_the_mean_size": 2.7, "mean_absolute_difference_in_changes_between_members_as_percent_of_their_mean_size": 6.7}, "RPBE against r²SCAN+rVV10": {"on_each_member's_sign": {"agree": 3, "disagree": 0}, "on_each_pair's_order": {"agree": 3, "disagree": 0}, "mean_difference": 1.44, "mean_absolute_difference_as_percent_of_the_mean_size": 56.0, "mean_absolute_difference_in_changes_between_members_as_percent_of_their_mean_size": 20.2}}}, {"quantity": "the reaction energy, in eV", "methods_and_checks": ["Plane-wave PAW DFT on slabs in the DFT code, with no zero-point terms. A learned potential proposed the structures, r²SCAN+rVV10 converged them, and any other method is a single point on those. This sort of step missed our check against measurements. Against 3 measured activation energies of hydrides' and HCl's sticking on Si(001) and Ge(001), with zero-point terms added and the lowest of our mechanisms for each, r²SCAN+rVV10 was off by 0.33 eV on average (98% of their mean size), and too low in each. On the same structures the error was 0.26 eV (77%) in HSE06-D3(BJ), 0.21 eV (62%) in rev-vdW-DF2, 0.19 eV (57%) in RPBE. An apparent activation energy of sticking is only a rough measure of the saddle's energy from the gas. RPBE has no dispersion term, so can put a state that dispersion binds, as it does a large adsorbed molecule, far too high. The methods' agreement is therefore also counted without it."], "members": [{"member": "AlN, at two top atoms that face each other across a trough (bare Al and bare N)", "note": "Its own record lists a doubt.", "r²SCAN+rVV10": -3.36, "HSE06-D3(BJ)": -3.62, "rev-vdW-DF2": -3.03, "RPBE": -2.01, "ωB97M-V": -3.4}, {"member": "GaN, at two top atoms that face each other across a trough (bare Ga and bare N)", "r²SCAN+rVV10": -2.45, "HSE06-D3(BJ)": -2.6, "rev-vdW-DF2": -2.14, "RPBE": -1.12, "ωB97M-V": -2.51}, {"member": "InN, at two top atoms that face each other across a trough (bare In and bare N)", "note": "In its lowest product a fragment is also bonded to a further atom of the surface, and other members may have missed such a form.", "r²SCAN+rVV10": -2.99, "HSE06-D3(BJ)": -3.09, "rev-vdW-DF2": -2.6, "RPBE": -1.61}], "agreement": {"margin": 0.03, "all methods but RPBE": {"on_each_member's_sign": {"agree": 3, "disagree": 0}, "on_each_pair's_order": {"agree": 3, "disagree": 0}}, "all methods": {"on_each_member's_sign": {"agree": 3, "disagree": 0}, "on_each_pair's_order": {"agree": 3, "disagree": 0}}, "HSE06-D3(BJ) against r²SCAN+rVV10": {"on_each_member's_sign": {"agree": 3, "disagree": 0}, "on_each_pair's_order": {"agree": 3, "disagree": 0}, "mean_difference": -0.17, "mean_absolute_difference_as_percent_of_the_mean_size": 5.8, "mean_absolute_difference_in_changes_between_members_as_percent_of_their_mean_size": 17.6}, "rev-vdW-DF2 against r²SCAN+rVV10": {"on_each_member's_sign": {"agree": 3, "disagree": 0}, "on_each_pair's_order": {"agree": 3, "disagree": 0}, "mean_difference": 0.343, "mean_absolute_difference_as_percent_of_the_mean_size": 11.7, "mean_absolute_difference_in_changes_between_members_as_percent_of_their_mean_size": 8.8}, "ωB97M-V against r²SCAN+rVV10": {"on_each_member's_sign": {"agree": 2, "disagree": 0}, "on_each_pair's_order": {"agree": 1, "disagree": 0}, "mean_difference": -0.05, "mean_absolute_difference_as_percent_of_the_mean_size": 1.7, "mean_absolute_difference_in_changes_between_members_as_percent_of_their_mean_size": 2.2}, "RPBE against r²SCAN+rVV10": {"on_each_member's_sign": {"agree": 3, "disagree": 0}, "on_each_pair's_order": {"agree": 3, "disagree": 0}, "mean_difference": 1.35, "mean_absolute_difference_as_percent_of_the_mean_size": 46.1, "mean_absolute_difference_in_changes_between_members_as_percent_of_their_mean_size": 5.5}}}]}